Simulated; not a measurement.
{"formula": "Co5Si", "space_group": "P4/mmm", "property": "electric field gradients and quadrupole couplings", "method": {"name": "r²SCAN", "program": "dft", "known_error": "In our tests on 74 crystals, none a known magnet or with a U, 83 quadrupole couplings lay typically 10% from the measured ones, but small ones can be far off, and in four salts with nearly degenerate d orbitals Fe's Mössbauer splittings were mostly 1.6 to 3 times too large."}, "notes": ["The gradients are for atoms at rest. Vzz is the tensor's principal value of largest size. A coupling is the size of eQVzz/h, for the isotope's tabulated quadrupole moment Q (Stone, IAEA, INDC(NDS)-0833, 2021). A site's number counts its element's sites in the structure's order.", "The gradients are those of the magnetic state, whose order, uneven filling of the orbitals or slight distortion can give a site a gradient or an asymmetry that the structure's symmetry forbids. Where it makes a site's atoms differ, the largest is given. An NQR line leaves out the hyperfine field of that order, which would split it.", "The remaining notes are on the crystal's structure and ground state.", "r²SCAN puts the magnetic metals Cr, Fe and Co too low in energy beside many of their compounds, so one that has been made can seem unstable, most of all where that element is among its competing phases.", "r²SCAN can give a metal moments that are too large, or that the real one lacks, and can choose the wrong order."], "caution": "Some of these results are doubtful; see the notes after them.", "values": {"sites": {"Co1": {"Vzz_1e21_V_per_m2": 1.84, "asymmetry": 0.0, "Vzz_axis": "along c", "isotope": "59Co", "quadrupole_coupling_size_MHz": 18.7, "highest_NQR_line_MHz": 4.01}, "Co2": {"Vzz_1e21_V_per_m2": 2.97, "asymmetry": 0.0, "Vzz_axis": "along c", "isotope": "59Co", "quadrupole_coupling_size_MHz": 30.1, "highest_NQR_line_MHz": 6.45}, "Co3": {"Vzz_1e21_V_per_m2": 1.85, "asymmetry": 0.0, "Vzz_axis": "along c", "isotope": "59Co", "quadrupole_coupling_size_MHz": 18.8, "highest_NQR_line_MHz": 4.03}, "Si": {"Vzz_1e21_V_per_m2": -1.61, "asymmetry": 0.0}}}, "structure": {"cell": {"a": 2.654, "c": 9.108}, "sites": [["Co", "1a", 0, 0, 0], ["Co", "2g", 0, 0, 0.3491], ["Co", "2h", 0.5, 0.5, 0.173], ["Si", "1d", 0.5, 0.5, 0.5]], "relaxed_in": "r²SCAN", "starting_structure": "a calculated one from the Alexandria database"}, "ground_state": {"method": "r²SCAN", "program": "dft", "energy_above_hull_meV_per_atom": 58, "magnetic_order": "ferromagnetic"}, "notes_on_the_results": {"notes": ["By Löwdin's projections, Co1's d orbitals hold 7.76 electrons, and dxy + dx²−y² − (dxz + dyz)/2 − dz² is +0.04, with z along the axis of Vzz; Co2's d orbitals hold 7.99 electrons, and dxy + dx²−y² − (dxz + dyz)/2 − dz² is +0.07, with z along the axis of Vzz; Co3's d orbitals hold 7.70 electrons, and dxy + dx²−y² − (dxz + dyz)/2 − dz² is +0.04, with z along the axis of Vzz. These counts move charge from anions to cations, so they compare only between sites with like neighbours, and to about 0.03 electron. A positive imbalance makes Vzz more positive, but uneven p orbitals, which aren't counted, often outweigh it.", "At Si, a coarser mesh of k-points may change the gradient by up to a quarter, or by 0.04 × 10²¹ V/m² where it is small."]}, "run_times": {"this_property": ["r²SCAN single point with electric field gradients, 2 runs (6 atoms, spin-polarised): 42 s (2,890 k-points) and 87 s (6,144 k-points) on 16 vCPUs (Intel Xeon).", "r²SCAN single point (6 atoms, 1,352 k-points, spin-polarised): 46 s on 4 vCPUs (AMD EPYC).", "Together these used 37 vCPU-minutes."]}}